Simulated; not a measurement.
{"formula": "Sc7V9O24", "space_group": "P1", "property": "band gap and magnetic moments under pressure", "method": {"name": "r²SCAN+U (U = 1 eV on V), from cells of slightly less and more volume with the shape and atoms relaxed, at 0 K", "program": "dft", "known_error": "In our tests of r²SCAN on nine mostly stiff crystals without moments, the gap's dE/d ln V was on average 1.0 eV from the measured one and its dE/dP 7 meV per GPa, though a soft crystal's error per GPa can be many times that, and those tests say nothing of a magnet's slopes."}, "notes": ["The remaining notes are on the crystal's structure and ground state.", "In our tests on oxides, the gap in r²SCAN with a U missed measured ones by 0.5 eV on average, and was about as often too wide as too narrow.", "r²SCAN+U can choose the wrong magnetic order, or give one to a crystal that really has none."], "caution": "The crystal's structure or ground state is in some doubt; see the notes after the results.", "values": {"gap_slope_with_pressure_meV_per_GPa": -8.1, "gap_slope_with_log_volume_eV": 1.58, "least_direct_gap_slope_with_log_volume_eV": 1.57, "log_moment_slope_with_log_volume": 0.14, "hydrostatic_bulk_modulus_GPa": 196}, "structure": {"cell": {"a": 8.275, "b": 8.294, "c": 8.337, "alpha": 109.56, "beta": 109.8, "gamma": 108.78}, "sites": [["Sc", "1a", 0, 0, 0], ["Sc", "1a", 0.0405, 0.2144, 0.7518], ["Sc", "1a", 0.2498, 0.4637, 0.2855], ["Sc", "1a", 0.4938, 0.9976, 0.4994], ["Sc", "1a", 0.5287, 0.7836, 0.8189], ["Sc", "1a", 0.7466, 0.9583, 0.2851], ["Sc", "1a", 0.8196, 0.533, 0.7856], ["V", "1a", 0.0342, 0.7137, 0.2557], ["V", "1a", 0.0669, 0.4973, 0.5665], ["V", "1a", 0.2821, 0.7479, 0.0345], ["V", "1a", 0.286, 0.2492, 0.5353], ["V", "1a", 0.3151, 0.0295, 0.7827], ["V", "1a", 0.5314, 0.2784, 0.3124], ["V", "1a", 0.5671, 0.4929, 0.0681], ["V", "1a", 0.7802, 0.2508, 0.0401], ["V", "1a", 0.7881, 0.7426, 0.5316], ["O", "1a", 0.0099, 0.2604, -0.0016], ["O", "1a", 0.0136, 0.4954, 0.3151], ["O", "1a", 0.0157, 0.2185, 0.4906], ["O", "1a", 0.064, 0.9766, 0.7762], ["O", "1a", 0.0581, 0.4851, 0.8125], ["O", "1a", 0.0618, 0.7933, 0.0564], ["O", "1a", 0.2301, 0.9808, 0.5028], ["O", "1a", 0.2586, 0.2031, 0.2612], ["O", "1a", 0.2629, 0.7759, 0.787], ["O", "1a", 0.292, 0.7134, 0.2711], ["O", "1a", 0.3293, 0.5119, 0.5714], ["O", "1a", 0.3299, 0.2937, 0.8127], ["O", "1a", 0.5035, 0.6965, 0.0257], ["O", "1a", 0.5145, 0.0184, 0.2575], ["O", "1a", 0.5168, 0.5177, 0.2905], ["O", "1a", 0.5547, 0.0158, 0.7649], ["O", "1a", 0.5498, 0.287, 0.5774], ["O", "1a", 0.5456, 0.2291, 0.0674], ["O", "1a", 0.7396, 0.7394, 0.7533], ["O", "1a", 0.7491, 0.9756, 0.5454], ["O", "1a", 0.7744, 0.4727, -0.0041], ["O", "1a", 0.7922, 0.0247, 0.082], ["O", "1a", 0.8149, 0.505, 0.5158], ["O", "1a", 0.8297, 0.7479, 0.3082]], "relaxed_in": "r²SCAN+U (U = 1 eV on V)", "starting_structure": "a calculated one from the Materials Project"}, "ground_state": {"method": "r²SCAN+U", "program": "dft", "energy_above_hull_meV_per_atom": 13, "band_gap_eV": 1.04, "magnetic_order": "ferromagnetic", "kind_of_order_is_decided_in_this_method": false}, "notes_on_the_results": {"notes": ["With 2% less and more volume (steps of 0.02 in ln V), and the shape and atoms relaxed, in the same magnetic order, the pressure changes by +4.09 and −3.75 GPa, which is a bulk modulus of 196 GPa. Each 1% of volume changes a by 0.33%, b by 0.33% and c by 0.33%, and the angles too.", "The r²SCAN+U gap changes by −32 meV when squeezed and by +31 meV when stretched, so dE/d ln V is 1.58 eV and dE/dP is −8.1 meV per GPa.", "The least direct gap changes by −32 meV when squeezed and by +31 meV when stretched, so its dE/d ln V is 1.57 eV and its dE/dP is −8.0 meV per GPa.", "The integral of the spin density's size, which is 0.47 μB per atom, changes by −0.27% when squeezed and by +0.29% when stretched, so d ln m/d ln V is 0.14. The net moment doesn't change.", "The remaining notes are on the crystal's structure and ground state.", "The magnetic order is undecided, since the lowest states are too close to rank with confidence.", "The gap depends on the order: in r²SCAN+U and on the same k-points, another state, with opposed spins and no net moment, has a gap that is 0.09 eV wider."]}, "run_times": {"this_property": ["r²SCAN+U relaxation in a fixed cell, 9 runs (40 atoms, 96 k-points, spin-polarised): from 5.9 min (3 steps) to 19 min (9 steps) on 16 vCPUs, summing to 94 min.", "r²SCAN+U single point with band energies, 3 runs (40 atoms, 96 k-points, spin-polarised): from 3.2 min to 4.5 min (both of those: bands at 55 k-points) on 16 vCPUs (AMD EPYC), summing to 11 min.", "Together these used 28 vCPU-hours."]}}